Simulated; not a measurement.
{"material": "amorphous SiO₂/largely crystalline HfO₂ with an oxide layer of 50% Mg and 50% W, at 3.6×10¹⁴ cations/cm²", "family": "thinner and thicker dipole layers between amorphous silica and largely crystalline hafnia", "design": {"dopant": "Mg", "codopant": "W", "share": 50, "cations": 4}, "added_cations_1e14_per_cm2": {"Mg": 1.81, "W": 1.81}, "method": "Learned potentials made this structure. NEP89 quenched the two films, and PET-MAD relaxed them, and then, with every mass set to 25 u, melted the middle of the stack at 5000 K, held it at 3200 K for 4.5 ps, cooled it to 1400 K in 9 ps and then to 100 K, and relaxed it. r²SCAN at 500 eV (PAW, Γ point, dipole correction) then relaxed it for up to 12 steps, towards 0.12 eV/Å. Atoms tagged 0 stayed where the potentials put them, and those tagged 2 moved as one body. The undoped stacks' and crystalline oxides' values were calculated beforehand in the DFT code, with the same PAW files. A threshold shift is the vacuum step of a blank, which is the same stack with a layer of HfO₂, less this stack's. The blank's layer has as many cations as this one. What HSE06 adds to the blank is taken from a blank with eight. No cell was tested for whether bonds still join the silica to the hafnia.", "check_against_measurements": "At this dose the method failed its check. With La, Al and Y, mean shifts from the blank were 0.165 V off, where predicting no shift gives 0.166, though the three came out in the measured order. From the stack with no layer, which wasn't the check's zero, they were 0.05 V off. The measured values were interpolated or scaled from other doses, and the other elements and quantities are unchecked at this one. Measured with Mg alone, in other stacks: −0.2 V (Ritzenthaler et al., ICICDT 2015) and −0.5 V (Sato et al., VLSI Symposium 2008), both at unknown doses. No measured shift was compared for W.", "limits": "There is no silicon channel, gate metal or fixed charge, and the layer was put at the interface by hand. The potentials have no explicit long-range electrostatics. PET-MAD's energies favour large dipoles more than r²SCAN's do, so it probably exaggerates differences between layers. The slab's free faces can set its gap. The melt's height is fixed by an assumed volume for each oxide, which the added thickness mostly repeats.", "note": "This is one small glass. Its step scatters from glass to glass by 0.6 to 1.2 V, depending on the layer, so only the mean of many is a prediction. A state's shares are as the DFT code divides it among the atoms, and another division would give other shares.", "zero_of_the_shifts": "The blank only adds HfO₂ to HfO₂, which should shift nothing, yet its vacuum step lies 0.21 ± 0.05 V from that of the stack with no layer, for an unknown cause. So the zero of these shifts is unsure by about that much, and those from the blank were mostly more negative than the measured ones.", "threshold_shift_of_all_cells_V": {"mean": -0.209, "standard_error": 0.069, "cells": 128, "mean_from_the_stack_with_no_layer": 0.004}, "r2SCAN": {"vacuum_step_hafnia_less_silica_eV": -0.979, "slab_gap_eV": 2.769, "highest_filled_state_shares": {"O": 0.95, "Si": 0.03, "Hf": 0.01, "W": 0.0, "Mg": 0.01}, "lowest_empty_state_shares": {"O": 0.39, "Si": 0.0, "Hf": 0.09, "W": 0.51, "Mg": 0.0}, "threshold_shift_V": 0.466, "largest_force_left_eV_per_angstrom": 0.046, "dopants": {"Mg": {"effective_coordination_number": 4.2, "oxygen_bond_angstrom": 1.994, "share_of_its_oxygens_on_Si": 0.78, "share_of_its_oxygens_on_Hf": 0.44}, "W": {"effective_coordination_number": 4.29, "oxygen_bond_angstrom": 1.809, "share_of_its_oxygens_on_Si": 0.0, "share_of_its_oxygens_on_Hf": 0.78}}, "Si_O_Si_bridges": 40, "oxygens_on_one_Si": 15, "O_O_bonds": 0}, "structure_from_the_learned_potentials": {"cell_angstrom": [10.5, 10.5, 28.0], "elements": "O O O Si O O Si O O Si Si Si O O Si Si O Si O Si O Si Si Si O O Si O Si O O O Si Si O O Si O O Si O O Si O O O O O O O O O O Si O Si Si O O Si O O O O O O O O Si O O O O Hf Hf O O O O O O O O Hf Hf O O Hf O O O Hf O O O O Hf Hf O O O O Hf O Hf O O O Hf O Hf Hf O O O O O Hf Hf Hf O O O Hf Hf O O Hf O Hf O O O Hf O Hf O O O O Hf O Hf O O W O Mg O O O O W O O Mg", "tags": "011011110011110001000010000011011101011110111101000011001110011110001010212112212221211212111111112222111222212212111221122122111222221121122211111111111111", "positions_angstrom": [[9.99, 1.163, 5.309], [5.902, 1.472, 10.444], [4.17, 8.854, 15.169], [6.334, 0.602, 7.099], [10.272, 8.399, 9.286], [7.175, 4.961, 12.823], [8.198, 4.035, 12.0], [1.854, 9.293, 10.79], [8.33, 4.993, 7.802], [7.31, 4.896, 9.066], [10.07, 1.841, 9.215], [5.686, 7.438, 9.561], [8.404, 10.33, 13.433], [0.19, 2.892, 10.258], [10.016, 8.405, 7.69], [2.273, 7.023, 6.919], [2.165, 5.665, 6.021], [8.34, 9.372, 12.1], [5.89, 4.426, 8.385], [10.462, 2.546, 6.098], [2.137, 4.033, 8.09], [7.879, 7.685, 5.876], [3.416, 4.214, 11.774], [8.198, 4.75, 6.185], [9.816, 9.944, 7.189], [5.176, 10.099, 6.547], [4.969, 8.501, 6.769], [7.59, 0.715, 6.08], [4.934, 1.392, 11.785], [6.939, 6.502, 9.31], [8.616, 7.689, 7.313], [4.233, 2.842, 11.899], [0.527, 4.174, 11.174], [0.33, 9.484, 10.371], [2.608, 6.528, 8.444], [7.746, 4.205, 10.413], [9.007, 10.452, 5.864], [1.833, 3.916, 12.102], [3.494, 4.741, 10.218], [7.254, 0.807, 9.865], [3.811, 0.241, 11.673], [3.49, 7.952, 6.324], [9.401, 7.116, 15.745], [9.977, 9.349, 11.772], [8.451, 1.826, 9.438], [3.312, 8.292, 12.654], [8.546, 9.016, 5.112], [9.737, 4.58, 12.043], [6.987, 0.029, 8.464], [0.841, 7.789, 6.968], [8.214, 6.169, 5.342], [1.482, 3.083, 5.737], [10.155, 5.15, 18.743], [1.795, 6.022, 16.163], [6.249, 7.796, 6.031], [5.566, 3.624, 6.986], [2.292, 5.166, 9.239], [2.238, 5.73, 19.288], [0.152, 0.418, 9.662], [2.477, 4.132, 6.506], [10.492, 2.224, 7.681], [8.127, 2.553, 12.599], [7.69, 10.128, 10.842], [5.269, 7.544, 11.024], [4.032, 5.393, 12.653], [5.664, 2.043, 7.299], [4.088, 3.887, 6.358], [4.992, 8.235, 8.358], [2.658, 9.692, 12.185], [6.736, 4.058, 5.938], [0.938, 5.345, 10.109], [9.41, 3.754, 5.755], [3.605, 0.424, 20.874], [0.846, 0.151, 18.808], [2.192, 5.681, 21.359], [1.154, 0.312, 16.702], [7.606, 8.792, 19.008], [8.813, 2.183, 22.839], [8.815, 9.178, 22.84], [0.247, 6.466, 16.347], [1.077, 0.432, 21.074], [6.328, 3.933, 21.074], [0.756, 9.182, 22.886], [4.436, 2.388, 16.047], [10.109, 0.431, 22.466], [8.284, 0.697, 16.074], [2.019, 4.572, 16.849], [2.194, 9.181, 21.359], [2.716, 7.119, 16.908], [8.814, 5.683, 22.841], [8.517, 7.292, 17.176], [1.27, 4.093, 18.61], [4.804, 8.654, 17.96], [2.582, 2.358, 15.162], [9.634, 8.713, 15.449], [7.832, 7.939, 12.366], [6.492, 7.377, 18.006], [5.952, 4.404, 18.578], [8.857, 7.426, 20.882], [3.563, 9.179, 22.832], [8.857, 0.427, 20.883], [0.755, 2.182, 22.887], [8.673, 9.555, 17.255], [2.22, 9.183, 19.242], [7.445, 1.46, 14.145], [6.329, 0.434, 21.074], [3.604, 3.928, 20.876], [1.076, 3.931, 21.071], [4.857, 7.431, 22.461], [6.741, 9.004, 16.523], [7.445, 9.182, 21.367], [2.192, 2.182, 21.359], [4.974, 6.238, 18.846], [6.003, 2.182, 22.887], [7.55, 5.952, 19.248], [1.555, 2.098, 19.13], [10.407, 1.444, 14.4], [4.856, 0.43, 22.459], [10.109, 3.931, 22.465], [8.552, 2.339, 17.177], [5.791, 0.858, 15.636], [1.078, 7.431, 21.073], [6.33, 7.433, 21.076], [9.449, 6.962, 18.979], [4.857, 3.931, 22.46], [6.004, 5.681, 22.888], [5.704, 6.624, 14.33], [3.769, 6.921, 13.887], [2.166, 6.049, 14.617], [7.444, 2.182, 21.366], [3.562, 2.18, 22.83], [3.564, 5.683, 22.831], [0.757, 5.68, 22.886], [10.109, 7.43, 22.465], [9.468, 0.743, 18.25], [6.832, 5.027, 14.912], [3.606, 7.427, 20.874], [5.345, 3.629, 14.914], [0.063, 2.888, 16.845], [8.854, 3.93, 20.883], [7.444, 5.682, 21.368], [6.003, 9.184, 22.887], [3.29, 7.438, 18.754], [4.582, 3.301, 17.756], [1.703, 10.222, 13.346], [0.988, 1.777, 15.708], [8.573, 6.123, 14.857], [6.432, 6.735, 12.418], [10.259, 8.803, 18.454], [7.307, 2.876, 18.602], [7.889, 3.164, 15.463], [3.806, 0.486, 17.032], [4.973, 9.782, 16.389], [6.494, 5.448, 16.931], [5.828, 1.111, 13.086], [10.383, 9.888, 13.826]]}, "structure_after_r2SCAN": {"cell_angstrom": [10.5, 10.5, 28.0], "elements": "O O O Si O O Si O O Si Si Si O O Si Si O Si O Si O Si Si Si O O Si O Si O O O Si Si O O Si O O Si O O Si O O O O O O O O O O Si O Si Si O O Si O O O O O O O O Si O O O O Hf Hf O O O O O O O O Hf Hf O O Hf O O O Hf O O O O Hf Hf O O O O Hf O Hf O O O Hf O Hf Hf O O O O O Hf Hf Hf O O O Hf Hf O O Hf O Hf O O O Hf O Hf O O O O Hf O Hf O O W O Mg O O O O W O O Mg", "tags": "011011110011110001000010000011011101011110111101000011001110011110001010212112212221211212111111112222111222212212111221122122111222221121122211111111111111", "positions_angstrom": [[9.99, 1.163, 5.309], [5.958, 1.558, 10.428], [4.297, 9.025, 15.191], [6.334, 0.602, 7.099], [10.302, 8.421, 9.288], [7.266, 5.075, 12.84], [8.251, 4.12, 12.006], [1.909, 9.363, 10.772], [8.33, 4.993, 7.802], [7.31, 4.896, 9.066], [10.087, 1.865, 9.215], [5.715, 7.485, 9.57], [8.479, 10.458, 13.428], [0.197, 2.908, 10.271], [10.016, 8.405, 7.69], [2.273, 7.023, 6.919], [2.165, 5.665, 6.021], [8.409, 9.471, 12.116], [5.89, 4.426, 8.385], [10.462, 2.546, 6.098], [2.137, 4.033, 8.09], [7.879, 7.685, 5.876], [3.466, 4.298, 11.764], [8.198, 4.75, 6.185], [9.816, 9.944, 7.189], [5.176, 10.099, 6.547], [4.969, 8.501, 6.769], [7.59, 0.715, 6.08], [5.002, 1.507, 11.776], [6.922, 6.501, 9.304], [8.616, 7.689, 7.313], [4.364, 2.985, 11.93], [0.566, 4.19, 11.176], [0.375, 9.519, 10.359], [2.608, 6.528, 8.444], [7.784, 4.259, 10.424], [9.007, 10.452, 5.864], [1.892, 3.935, 12.078], [3.53, 4.775, 10.194], [7.278, 0.843, 9.847], [3.831, 0.414, 11.599], [3.49, 7.952, 6.324], [9.507, 7.298, 15.749], [10.037, 9.429, 11.768], [8.466, 1.86, 9.402], [3.442, 8.49, 12.647], [8.546, 9.016, 5.112], [9.798, 4.628, 12.055], [6.987, 0.029, 8.464], [0.841, 7.789, 6.968], [8.214, 6.169, 5.342], [1.482, 3.083, 5.737], [10.349, 5.354, 18.771], [1.901, 6.241, 16.185], [6.249, 7.796, 6.031], [5.566, 3.624, 6.986], [2.306, 5.167, 9.232], [2.438, 5.902, 19.306], [0.174, 0.443, 9.642], [2.477, 4.132, 6.506], [10.492, 2.224, 7.681], [8.156, 2.641, 12.595], [7.736, 10.194, 10.849], [5.356, 7.661, 11.043], [4.018, 5.532, 12.614], [5.664, 2.043, 7.299], [4.088, 3.887, 6.358], [4.992, 8.235, 8.358], [2.721, 9.84, 12.14], [6.736, 4.058, 5.938], [0.958, 5.354, 10.102], [9.41, 3.754, 5.755], [3.818, 0.614, 20.887], [0.995, 0.338, 18.827], [2.405, 5.87, 21.372], [1.298, 0.494, 16.72], [7.776, 8.979, 19.028], [9.026, 2.372, 22.851], [9.028, 9.368, 22.852], [0.347, 6.662, 16.383], [1.29, 0.621, 21.086], [6.541, 4.122, 21.087], [0.968, 9.372, 22.898], [4.543, 2.561, 16.086], [10.322, 0.62, 22.479], [8.384, 0.871, 16.074], [2.147, 4.788, 16.859], [2.406, 9.37, 21.372], [2.814, 7.331, 16.948], [9.027, 5.872, 22.854], [8.64, 7.494, 17.181], [1.453, 4.286, 18.632], [4.939, 8.833, 17.982], [2.703, 2.534, 15.182], [9.745, 8.894, 15.45], [7.917, 8.04, 12.413], [6.64, 7.569, 18.041], [6.1, 4.592, 18.595], [9.069, 7.615, 20.894], [3.776, 9.368, 22.845], [9.07, 0.616, 20.896], [0.967, 2.372, 22.9], [8.818, 9.751, 17.255], [2.378, 9.372, 19.258], [7.497, 1.574, 14.15], [6.542, 0.623, 21.086], [3.816, 4.118, 20.888], [1.288, 4.12, 21.084], [5.069, 7.62, 22.473], [6.868, 9.207, 16.546], [7.658, 9.372, 21.379], [2.404, 2.372, 21.371], [5.142, 6.428, 18.88], [6.215, 2.371, 22.9], [7.729, 6.148, 19.256], [1.721, 2.281, 19.139], [10.519, 1.59, 14.412], [5.069, 0.62, 22.472], [10.322, 4.12, 22.478], [8.694, 2.522, 17.145], [5.892, 1.041, 15.636], [1.291, 7.62, 21.086], [6.543, 7.622, 21.088], [9.608, 7.152, 18.969], [5.069, 4.12, 22.473], [6.216, 5.87, 22.901], [5.766, 6.727, 14.313], [3.855, 7.074, 13.839], [2.248, 6.29, 14.635], [7.656, 2.372, 21.378], [3.774, 2.369, 22.842], [3.776, 5.872, 22.843], [0.969, 5.87, 22.898], [10.322, 7.62, 22.478], [9.619, 0.946, 18.227], [6.944, 5.178, 14.938], [3.818, 7.616, 20.887], [5.46, 3.77, 14.937], [0.199, 3.09, 16.827], [9.067, 4.119, 20.896], [7.657, 5.871, 21.38], [6.216, 9.373, 22.9], [3.446, 7.625, 18.774], [4.72, 3.5, 17.78], [1.763, 10.381, 13.291], [1.104, 1.949, 15.714], [8.676, 6.296, 14.874], [6.523, 6.847, 12.425], [10.411, 9.001, 18.457], [7.472, 3.084, 18.572], [8.002, 3.323, 15.436], [3.948, 0.665, 17.088], [5.097, 9.957, 16.411], [6.628, 5.641, 16.945], [5.89, 1.175, 13.071], [10.462, 10.057, 13.811]]}, "run_times": ["melt and quench of 2 cells with the learned potential PET-MAD, 64 runs (156 atoms): 2,168 to 6,032 s each on 4 vCPUs (AMD EPYC, Intel Xeon).", "r²SCAN relaxation, 128 runs (156 atoms): 76 to 901 s each on 16 vCPUs (AMD EPYC, Intel Xeon).", "HSE06 single point, 4 runs (156 atoms): 387 to 695 s each on 16 vCPUs (AMD EPYC)."]}